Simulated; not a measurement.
{"formula": "Pd4Ag2Au5", "space_group": "P-1", "property": "relaxed structure and formation energy", "method": {"name": "r²SCAN", "program": "dft", "known_error": "On alloys and other crystals with few anions or none in our tests, it missed measured formation enthalpies by 0.05 eV per atom and volumes by 1.5% on average. Its competing phases and elements may have used any of our builds. Put on one zero, their energies agreed within 0.13 meV per atom in nine of ten, but about one magnetic run in fifty ended in another state."}, "notes": ["A learned potential took the relaxation's first steps, and DFT finished it. No distortion of lower symmetry was looked for, except any that an order of spins or orbitals brings, so the crystal may be unstable against one.", "The values with spin–orbit coupling rest on a further run, with no atom moved. All the others leave it out.", "The hull is built from a list of measured and predicted phases of these elements, in the same method. Most of those were relaxed by a learned potential and then loosely by DFT, which in a few left the potential's cell as it was.", "In our tests the cohesive energies of 22 transition metals missed by 0.4 eV per atom on average, and a compound carries its elements' errors in proportion.", "The states at the Fermi level are averaged over about 0.1 eV.", "A label such as Pd1 counts that element's sites, in the structure's order.", "The formation energy is relative to fcc Pd (ferromagnetic in r²SCAN, unlike the real metal; the moments lower that metal by about 10 meV per Pd atom), fcc Ag and fcc Au.", "Our list of phases has no other structure of this formula, so none was compared."], "structure": {"cell": {"a": 4.938, "b": 4.967, "c": 7.527, "alpha": 89.65, "beta": 83.8, "gamma": 80.27}, "sites": [["Pd", "2i", 0.1845, 0.6352, 0.2717], ["Pd", "2i", 0.4563, 0.0904, 0.1826], ["Ag", "2i", 0.0869, 0.8176, 0.6369], ["Au", "1a", 0, 0, 0], ["Au", "2i", 0.276, 0.4496, 0.9097], ["Au", "2i", 0.3628, 0.272, 0.5456]], "relaxed_in": "r²SCAN", "before_relaxation": {"source": "a calculated one from the Alexandria database", "space_group": "P-1", "cell": {"a": 4.977, "b": 5.001, "c": 7.638, "alpha": 89.85, "beta": 83.84, "gamma": 80.53}, "sites": [["Pd", "2i", 0.1848, 0.6356, 0.2714], ["Pd", "2i", 0.4559, 0.0907, 0.1822], ["Ag", "2i", 0.0871, 0.8175, 0.637], ["Au", "1a", 0, 0, 0], ["Au", "2i", 0.2758, 0.4498, 0.9095], ["Au", "2i", 0.363, 0.2721, 0.5457]]}}, "values": {"formation_energy_eV_per_atom": -0.12, "energy_above_hull_meV_per_atom": 3, "cohesive_energy_eV_per_atom": 3.69, "band_gap_eV": 0.0, "states_at_fermi_level_per_eV_per_atom": 0.28, "unenhanced_sommerfeld_coefficient_mJ_per_K2_per_mol_of_atoms": 0.66, "density_g_per_cm3": 14.93, "volume_Å3_per_atom": 16.44, "magnetic_order": "none", "formation_energy_with_spin_orbit_eV_per_atom": -0.124, "band_gap_with_spin_orbit_eV": 0.0, "states_at_fermi_level_with_spin_orbit_per_eV_per_atom": 0.29, "dimensions_of_bonding": 3, "is_polar": false, "nearest_neighbours_Å": {"Ag–Au": 2.83, "Pd–Au": 2.83}, "neighbours": {"Pd1": "7 Au at 2.83 to 2.87 Å, 3 Ag (1 at 2.85, 1 at 2.86 and 1 at 2.87 Å) and 2 Pd at 2.86 Å [cuboctahedron]", "Pd2": "7 Au at 2.83 to 2.87 Å, 2 Ag at 2.84 and 2.86 Å and 3 Pd at 2.86 Å [cuboctahedron]", "Ag": "6 Au (1 at 2.83, 1 at 2.85 and 4 at 2.87 Å), 5 Pd at 2.84 to 2.87 Å and 1 Ag at 2.84 Å [cuboctahedron]", "Au1": "6 Pd (4 at 2.85 and 2 at 2.86 Å), 4 Au (2 at 2.85 and 2 at 2.89 Å) and 2 Ag at 2.85 Å [cuboctahedron]", "Au2": "6 Pd at 2.83 to 2.87 Å, 5 Au at 2.83 to 2.89 Å and 1 Ag at 2.87 Å [cuboctahedron]", "Au3": "4 Ag (1 at 2.83 and 3 at 2.87 Å), 5 Pd at 2.83 to 2.86 Å and 3 Au (1 at 2.85, 1 at 2.86 and 1 at 2.87 Å) [cuboctahedron]"}, "lowest_mixture_of_other_formulas": [{"formula": "Pd2AgAu3", "space_group": "Fddd", "share_of_atoms": 0.713, "formation_energy_eV_per_atom": -0.126, "structure_is_from": "Alexandria"}, {"formula": "Pd5Ag2Au4", "space_group": "P-1", "share_of_atoms": 0.231, "formation_energy_eV_per_atom": -0.114, "structure_is_from": "Alexandria"}, {"formula": "Pd3Ag3Au2", "space_group": "Pmmm", "share_of_atoms": 0.056, "formation_energy_eV_per_atom": -0.113, "structure_is_from": "Alexandria"}], "energy_above_that_mixture_meV_per_atom": 3}, "notes_on_the_results": {"notes": ["The relaxed crystal is itself among the listed phases, one from Alexandria.", "No lower state came from starting with parallel spins."]}, "run_times": {"relaxation_and_ground_state": ["The learned potential PET-MAD, first guess at the structure, which DFT may not use (11 atoms): 12 s on 4 vCPUs (Intel Xeon).", "r²SCAN single point (11 atoms, 60 k-points, spin-polarised): 15 s on 4 vCPUs (AMD EPYC 9R45).", "r²SCAN single point, 3 runs (11 atoms): from 7 s (196 k-points, light settings) to 16 s (540 k-points) on 16 vCPUs (AMD EPYC), summing to 37 s.", "r²SCAN single point (11 atoms, 196 k-points, spin-polarised, light settings): 3 s on one H100 GPU.", "r²SCAN relaxation (11 atoms, 224 k-points, 5 steps): 4 s on one H100 GPU.", "r²SCAN single point with band energies (11 atoms, 240 k-points, bands at 621 k-points): 2.7 min on 4 vCPUs (Intel Xeon Platinum 8488C).", "r²SCAN single point with density of states (11 atoms, 108 k-points, 864-point k-mesh for the density of states): 30 s on 4 vCPUs (AMD EPYC 9R45).", "r²SCAN+SOC single point with density of states (11 atoms, 108 k-points, 864-point k-mesh for the density of states): 95 s on 16 vCPUs (Intel Xeon 6975P-C).", "Together these used 50 vCPU-minutes and 7 s of an H100."]}}